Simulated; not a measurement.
{"material": "amorphous SiO₂/largely crystalline HfO₂ with an oxide layer of 50% Ca and 50% Sn", "family": "dipole layers between amorphous silica and largely crystalline hafnia", "design": {"dopant": "Sn", "codopant": "Ca", "share": 50}, "added_cations_1e14_per_cm2": {"Ca": 3.63, "Sn": 3.63}, "method": "Learned potentials made this structure. NEP89 quenched the two films, and PET-MAD relaxed them, and then, with every mass set to 25 u, melted the middle of the stack at 5000 K, held it at 3200 K for 4.5 ps, cooled it to 1400 K in 9 ps and then to 100 K, and relaxed it. r²SCAN at 500 eV (PAW, Γ point, dipole correction) then relaxed it for up to 12 steps, towards 0.12 eV/Å. Atoms tagged 0 stayed where the potentials put them, and those tagged 2 moved as one body. The undoped stacks' and crystalline oxides' values were calculated beforehand in the DFT code, with the same PAW files. A threshold shift is the vacuum step of a blank, which is the same stack with a layer of HfO₂, less this stack's.", "check_against_measurements": "This method missed its check: for six elements, differences between mean shifts were 0.32 V off, where 0.25 was allowed and predicting no change gives 0.44. That supports a large change's direction, and not its size. The other quantities are unchecked. No measured shift was compared for Ca. No measured shift was compared for Sn.", "limits": "There is no silicon channel, gate metal or fixed charge, and the layer was put at the interface by hand. The potentials have no explicit long-range electrostatics. PET-MAD's energies favour large dipoles more than r²SCAN's do, so it probably exaggerates differences between layers. The slab's free faces can set its gap. The melt's height is fixed by an assumed volume for each oxide, which the added thickness mostly repeats.", "note": "This is one small glass. Its step scatters from glass to glass by 0.6 to 1.2 V, depending on the layer, so only the mean of many is a prediction. A state's shares are as the DFT code divides it among the atoms, and another division would give other shares.", "zero_of_the_shifts": "The blank only adds HfO₂ to HfO₂, which should shift nothing, yet its vacuum step lies 0.26 ± 0.05 V from that of the stack with no layer, for an unknown cause. So the zero of these shifts is unsure by about that much, and those from the blank were mostly more negative than the measured ones.", "threshold_shift_of_all_cells_V": {"mean": -0.522, "standard_error": 0.074, "cells": 123, "mean_from_the_stack_with_no_layer": -0.273}, "r2SCAN": {"vacuum_step_hafnia_less_silica_eV": -0.018, "slab_gap_eV": 2.081, "highest_filled_state_shares": {"Si": 0.0, "O": 0.95, "Hf": 0.04, "Ca": 0.0, "Sn": 0.0}, "lowest_empty_state_shares": {"Si": 0.05, "O": 0.59, "Hf": 0.01, "Ca": 0.02, "Sn": 0.32}, "threshold_shift_V": -2.384, "largest_force_left_eV_per_angstrom": 0.108, "dopants": {"Ca": {"effective_coordination_number": 4.84, "oxygen_bond_angstrom": 2.341, "share_of_its_oxygens_on_Si": 0.52, "share_of_its_oxygens_on_Hf": 0.57}, "Sn": {"effective_coordination_number": 4.89, "oxygen_bond_angstrom": 2.039, "share_of_its_oxygens_on_Si": 0.61, "share_of_its_oxygens_on_Hf": 0.39}}, "Si_O_Si_bridges": 40, "oxygens_on_one_Si": 16, "O_O_bonds": 0}, "structure_from_the_learned_potentials": {"cell_angstrom": [10.5, 10.5, 29.0], "elements": "Si O O O O O Si Si Si O O Si O O O O Si O Si O O Si Si O O O Si O O Si O O Si Si O Si O Si O O Si Si Si O O O O O Si O O O O O O O O O Si O O O Si O Si O Si O O O Si O Hf Hf Hf O O O O O O O O O O O O Hf Hf Hf O O Hf Hf Hf O Hf Hf O Hf Hf O O O O O Hf O O O Hf Hf O Hf O O O Hf O Hf O O O O O O O O Hf O O O O O O Hf Hf Hf O Hf O O O O O O O Ca O O Sn Sn O Ca Sn Ca O O O Sn O O Ca O", "tags": "11100010111010010101100000010100011110001100100101010010101101101001010122221122211221111112112221212121112211112111221221111222221221212221112211111111111111111111", "positions_angstrom": [[8.554, 6.51, 11.067], [9.006, 5.421, 9.924], [4.191, 0.819, 9.804], [1.648, 9.165, 5.667], [3.771, 7.743, 5.289], [7.476, 1.032, 5.93], [3.34, 8.638, 11.234], [8.667, 5.42, 8.343], [5.583, 7.114, 15.046], [1.136, 3.189, 13.716], [2.916, 7.748, 12.469], [5.131, 8.196, 6.076], [0.172, 9.0, 12.354], [7.151, 5.95, 8.223], [3.136, 3.356, 7.232], [4.411, 9.803, 11.886], [9.757, 3.975, 6.321], [7.01, 6.386, 11.347], [4.71, 3.02, 7.204], [4.232, 7.03, 18.256], [2.214, 4.305, 9.351], [0.182, 9.459, 6.283], [2.316, 7.725, 5.985], [6.136, 0.165, 7.952], [9.752, 8.157, 5.946], [8.655, 4.036, 7.509], [6.038, 0.501, 6.392], [3.065, 1.595, 12.272], [9.465, 2.635, 5.515], [1.786, 4.61, 10.863], [4.958, 1.707, 6.266], [1.26, 6.576, 5.566], [10.224, 6.617, 6.13], [3.436, 0.477, 11.154], [1.463, 6.169, 10.96], [2.718, 6.523, 15.238], [0.734, 7.35, 18.13], [5.891, 5.716, 7.234], [1.317, 1.88, 8.534], [0.708, 3.971, 7.038], [5.648, 1.246, 9.205], [3.904, 9.223, 16.143], [0.189, 0.71, 8.692], [9.818, 6.382, 7.702], [8.389, 10.33, 11.847], [0.458, 9.828, 7.859], [9.933, 0.17, 5.567], [6.499, 3.816, 15.374], [9.016, 1.282, 6.283], [2.981, 4.214, 12.013], [6.062, 6.858, 6.06], [10.272, 0.105, 10.159], [9.345, 1.273, 7.904], [4.539, 5.926, 8.126], [3.823, 7.679, 10.012], [2.402, 7.455, 7.595], [9.069, 8.033, 10.643], [9.585, 5.311, 5.392], [2.661, 3.004, 13.141], [7.775, 7.316, 18.229], [4.741, 8.423, 7.647], [3.708, 2.976, 14.391], [9.621, 9.49, 11.191], [5.104, 2.772, 8.749], [7.669, 1.292, 11.81], [5.697, 9.625, 5.57], [1.774, 3.389, 8.103], [0.553, 3.63, 11.138], [5.662, 4.224, 6.634], [4.21, 6.365, 14.475], [3.788, 7.325, 8.402], [6.673, 1.31, 10.481], [4.274, 4.507, 23.271], [7.774, 9.76, 23.289], [6.023, 1.843, 22.174], [7.774, 0.728, 21.897], [2.567, 9.777, 19.599], [5.945, 1.396, 15.938], [6.025, 8.465, 23.658], [4.275, 3.254, 21.686], [7.777, 8.509, 21.704], [9.534, 7.402, 20.057], [5.208, 8.706, 15.166], [6.021, 5.654, 23.704], [6.02, 0.409, 23.71], [4.481, 9.624, 17.613], [5.933, 9.854, 19.711], [2.358, 6.129, 18.328], [4.203, 8.627, 19.586], [6.1, 0.749, 18.254], [9.446, 4.636, 19.799], [4.274, 0.727, 21.889], [9.51, 6.124, 18.386], [0.778, 3.414, 19.547], [4.273, 9.761, 23.286], [0.773, 0.728, 21.89], [0.773, 4.509, 23.277], [7.768, 3.482, 19.555], [4.276, 8.507, 21.703], [4.754, 3.153, 16.213], [7.772, 4.507, 23.275], [7.627, 2.136, 18.072], [2.523, 0.411, 23.707], [6.028, 4.585, 19.888], [6.023, 7.36, 20.092], [2.476, 7.313, 20.071], [2.525, 7.097, 22.184], [9.52, 3.215, 23.65], [2.666, 4.608, 19.575], [0.619, 2.274, 17.88], [6.065, 6.075, 18.497], [0.723, 8.846, 19.535], [9.526, 8.468, 23.66], [7.783, 8.795, 19.587], [8.861, 3.837, 14.401], [8.673, 2.538, 11.769], [7.774, 5.983, 21.891], [9.523, 1.846, 22.178], [2.86, 7.953, 16.03], [9.525, 7.098, 22.185], [2.525, 5.656, 23.704], [9.531, 2.1, 19.953], [9.456, 9.946, 19.824], [0.501, 10.08, 17.889], [2.528, 2.157, 19.997], [2.525, 3.216, 23.642], [0.769, 3.255, 21.693], [9.525, 0.41, 23.711], [2.524, 1.844, 22.173], [7.773, 3.255, 21.689], [3.305, 0.052, 15.514], [9.523, 5.656, 23.704], [0.775, 5.98, 21.89], [7.734, 4.831, 17.849], [0.774, 8.506, 21.703], [9.49, 0.853, 18.181], [0.774, 9.762, 23.285], [6.024, 7.098, 22.183], [6.022, 3.213, 23.644], [4.284, 3.336, 19.553], [5.952, 2.011, 19.975], [9.527, 5.88, 16.207], [4.275, 5.98, 21.886], [2.524, 8.468, 23.657], [4.327, 2.0, 17.848], [9.582, 5.994, 12.375], [4.782, 4.436, 17.7], [4.854, 0.459, 13.998], [2.326, 9.841, 10.745], [7.76, 10.122, 17.916], [9.861, 3.824, 12.669], [7.758, 5.389, 15.633], [0.683, 4.849, 18.067], [2.376, 0.758, 17.952], [0.909, 7.19, 12.556], [5.15, 5.986, 12.242], [6.756, 6.565, 14.073], [9.302, 1.554, 16.017], [1.437, 6.378, 14.252], [7.694, 2.103, 15.111], [6.121, 6.465, 16.41], [2.573, 5.342, 16.31], [0.376, 3.789, 16.072], [6.884, 1.414, 13.277]]}, "structure_after_r2SCAN": {"cell_angstrom": [10.5, 10.5, 29.0], "elements": "Si O O O O O Si Si Si O O Si O O O O Si O Si O O Si Si O O O Si O O Si O O Si Si O Si O Si O O Si Si Si O O O O O Si O O O O O O O O O Si O O O Si O Si O Si O O O Si O Hf Hf Hf O O O O O O O O O O O O Hf Hf Hf O O Hf Hf Hf O Hf Hf O Hf Hf O O O O O Hf O O O Hf Hf O Hf O O O Hf O Hf O O O O O O O O Hf O O O O O O Hf Hf Hf O Hf O O O O O O O Ca O O Sn Sn O Ca Sn Ca O O O Sn O O Ca O", "tags": "11100010111010010101100000010100011110001100100101010010101101101001010122221122211221111112112221212121112211112111221221111222221221212221112211111111111111111111", "positions_angstrom": [[8.412, 6.575, 10.967], [8.954, 5.437, 9.912], [3.99, 0.74, 9.515], [1.648, 9.165, 5.667], [3.771, 7.743, 5.289], [7.476, 1.032, 5.93], [3.115, 8.568, 11.146], [8.667, 5.42, 8.343], [5.248, 6.877, 14.665], [0.768, 2.962, 13.438], [2.609, 7.801, 12.421], [5.131, 8.196, 6.076], [0.007, 9.02, 12.327], [7.151, 5.95, 8.223], [3.136, 3.356, 7.232], [4.138, 9.802, 11.677], [9.757, 3.975, 6.321], [6.851, 6.477, 11.08], [4.71, 3.02, 7.204], [3.853, 6.813, 17.893], [2.137, 4.35, 9.322], [0.182, 9.459, 6.283], [2.316, 7.725, 5.985], [6.136, 0.165, 7.952], [9.752, 8.157, 5.946], [8.655, 4.036, 7.509], [6.038, 0.501, 6.392], [2.635, 1.531, 11.829], [9.465, 2.635, 5.515], [1.524, 4.657, 10.773], [4.958, 1.707, 6.266], [1.26, 6.576, 5.566], [10.224, 6.617, 6.13], [3.164, 0.388, 10.826], [1.234, 6.219, 10.85], [2.49, 6.098, 14.867], [0.37, 7.138, 17.708], [5.891, 5.716, 7.234], [1.317, 1.88, 8.534], [0.708, 3.971, 7.038], [5.517, 1.192, 9.158], [3.484, 8.901, 15.721], [0.189, 0.71, 8.692], [9.818, 6.382, 7.702], [8.253, 10.332, 11.76], [0.458, 9.828, 7.859], [9.933, 0.17, 5.567], [6.084, 3.629, 15.09], [9.016, 1.282, 6.283], [2.658, 4.157, 11.906], [6.062, 6.858, 6.06], [10.208, 0.146, 10.146], [9.345, 1.273, 7.904], [4.539, 5.926, 8.126], [3.765, 7.554, 10.029], [2.402, 7.455, 7.595], [8.983, 8.074, 10.537], [9.585, 5.311, 5.392], [2.286, 2.83, 12.85], [7.379, 7.133, 17.837], [4.741, 8.423, 7.647], [3.345, 2.639, 14.056], [9.505, 9.523, 11.139], [5.104, 2.772, 8.749], [7.434, 1.232, 11.779], [5.697, 9.625, 5.57], [1.774, 3.389, 8.103], [0.251, 3.702, 10.944], [5.662, 4.224, 6.634], [3.938, 6.048, 14.039], [3.788, 7.325, 8.402], [6.388, 1.182, 10.503], [3.848, 4.279, 22.857], [7.348, 9.532, 22.875], [5.598, 1.615, 21.76], [7.348, 0.5, 21.483], [2.147, 9.548, 19.183], [5.419, 1.2, 15.656], [5.599, 8.237, 23.244], [3.849, 3.026, 21.272], [7.352, 8.281, 21.29], [9.142, 7.189, 19.641], [4.82, 8.446, 14.769], [5.596, 5.426, 23.29], [5.594, 0.181, 23.296], [4.03, 9.398, 17.178], [5.48, 9.654, 19.284], [1.988, 5.923, 17.948], [3.793, 8.422, 19.191], [5.625, 0.554, 17.824], [9.06, 4.412, 19.363], [3.848, 0.499, 21.475], [9.14, 5.936, 17.976], [0.389, 3.205, 19.142], [3.847, 9.533, 22.872], [0.347, 0.5, 21.476], [0.348, 4.281, 22.863], [7.375, 3.262, 19.125], [3.85, 8.279, 21.289], [4.256, 3.105, 15.905], [7.346, 4.279, 22.861], [7.156, 2.011, 17.475], [2.098, 0.183, 23.293], [5.691, 4.393, 19.542], [5.62, 7.179, 19.696], [2.047, 7.078, 19.652], [2.099, 6.869, 21.77], [9.094, 2.987, 23.236], [2.247, 4.399, 19.195], [0.236, 2.042, 17.502], [5.689, 5.875, 18.148], [0.308, 8.611, 19.138], [9.101, 8.24, 23.246], [7.353, 8.606, 19.192], [8.532, 3.714, 14.197], [8.338, 2.545, 11.575], [7.348, 5.755, 21.477], [9.097, 1.618, 21.764], [2.556, 7.516, 15.695], [9.099, 6.87, 21.771], [2.1, 5.428, 23.29], [9.064, 1.875, 19.504], [9.046, 9.723, 19.415], [0.085, 9.838, 17.472], [2.114, 1.942, 19.596], [2.099, 2.988, 23.228], [0.343, 3.027, 21.278], [9.099, 0.182, 23.297], [2.098, 1.616, 21.759], [7.347, 3.027, 21.275], [2.804, -0.343, 15.044], [9.098, 5.428, 23.29], [0.349, 5.752, 21.476], [7.371, 4.64, 17.436], [0.348, 8.278, 21.289], [9.112, 0.605, 17.776], [0.348, 9.534, 22.871], [5.598, 6.87, 21.769], [5.597, 2.985, 23.23], [3.866, 3.135, 19.187], [5.565, 1.807, 19.51], [9.141, 5.813, 15.841], [3.849, 5.752, 21.472], [2.098, 8.24, 23.243], [3.812, 1.866, 17.44], [9.323, 6.036, 12.31], [4.428, 4.271, 17.448], [4.455, 0.39, 13.76], [2.141, 9.675, 10.408], [7.317, 9.975, 17.537], [9.554, 3.779, 12.494], [7.402, 5.194, 15.312], [0.326, 4.641, 17.625], [1.966, 0.502, 17.512], [0.642, 7.177, 12.479], [5.04, 5.788, 11.862], [6.45, 6.347, 13.721], [8.98, 1.291, 15.646], [1.161, 6.004, 13.952], [7.244, 1.915, 15.13], [5.717, 6.235, 16.046], [2.458, 4.838, 15.878], [-0.028, 3.476, 15.733], [6.625, 1.292, 13.197]]}, "run_times": ["melt and quench of 2 cells with the learned potential PET-MAD, 64 runs (164 atoms): 2,916 to 5,098 s each on 4 vCPUs (AMD EPYC, Intel Xeon).", "r²SCAN relaxation, 128 runs (164 atoms): 119 to 1,020 s each on 16 vCPUs (AMD EPYC, Intel Xeon).", "HSE06 single point, 2 runs (164 atoms): 821 to 843 s each on 16 vCPUs (Intel Xeon)."]}